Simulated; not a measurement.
{"material": "amorphous SiO₂/largely crystalline HfO₂ with an oxide layer of 75% Ge and 25% Th", "family": "dipole layers between amorphous silica and largely crystalline hafnia", "design": {"dopant": "Ge", "codopant": "Th", "share": 25}, "added_cations_1e14_per_cm2": {"Ge": 5.44, "Th": 1.81}, "method": "Learned potentials made this structure. NEP89 quenched the two films, and PET-MAD relaxed them, and then, with every mass set to 25 u, melted the middle of the stack at 5000 K, held it at 3200 K for 4.5 ps, cooled it to 1400 K in 9 ps and then to 100 K, and relaxed it. r²SCAN at 500 eV (PAW, Γ point, dipole correction) then relaxed it for up to 12 steps, towards 0.12 eV/Å. Atoms tagged 0 stayed where the potentials put them, and those tagged 2 moved as one body. The undoped stacks' and crystalline oxides' values were calculated beforehand in the DFT code, with the same PAW files. A threshold shift is the vacuum step of a blank, which is the same stack with a layer of HfO₂, less this stack's.", "check_against_measurements": "This method missed its check: for six elements, differences between mean shifts were 0.32 V off, where 0.25 was allowed and predicting no change gives 0.44. That supports a large change's direction, and not its size. The other quantities are unchecked. No measured shift was compared for Ge. No measured shift was compared for Th.", "limits": "There is no silicon channel, gate metal or fixed charge, and the layer was put at the interface by hand. The potentials have no explicit long-range electrostatics. PET-MAD's energies favour large dipoles more than r²SCAN's do, so it probably exaggerates differences between layers. The slab's free faces can set its gap. The melt's height is fixed by an assumed volume for each oxide, which the added thickness mostly repeats.", "note": "This is one small glass. Its step scatters from glass to glass by 0.6 to 1.2 V, depending on the layer, so only the mean of many is a prediction. A state's shares are as the DFT code divides it among the atoms, and another division would give other shares.", "zero_of_the_shifts": "The blank only adds HfO₂ to HfO₂, which should shift nothing, yet its vacuum step lies 0.26 ± 0.05 V from that of the stack with no layer, for an unknown cause. So the zero of these shifts is unsure by about that much, and those from the blank were mostly more negative than the measured ones. This layer's mean shift is negative from the blank and positive from the stack with no layer, so the calculation doesn't show which way it moves a threshold.", "threshold_shift_of_all_cells_V": {"mean": -0.106, "standard_error": 0.07, "cells": 124, "mean_from_the_stack_with_no_layer": 0.166}, "r2SCAN": {"vacuum_step_hafnia_less_silica_eV": -2.274, "slab_gap_eV": 3.565, "highest_filled_state_shares": {"Si": 0.0, "O": 0.94, "Hf": 0.03, "Ge": 0.01, "Th": 0.02}, "lowest_empty_state_shares": {"Si": 0.0, "O": 0.48, "Hf": 0.34, "Ge": 0.17, "Th": 0.0}, "threshold_shift_V": 0.902, "largest_force_left_eV_per_angstrom": 0.058, "dopants": {"Ge": {"effective_coordination_number": 4.43, "oxygen_bond_angstrom": 1.808, "share_of_its_oxygens_on_Si": 0.25, "share_of_its_oxygens_on_Hf": 0.67}, "Th": {"effective_coordination_number": 5.49, "oxygen_bond_angstrom": 2.306, "share_of_its_oxygens_on_Si": 0.25, "share_of_its_oxygens_on_Hf": 0.75}}, "Si_O_Si_bridges": 42, "oxygens_on_one_Si": 12, "O_O_bonds": 0}, "structure_from_the_learned_potentials": {"cell_angstrom": [10.5, 10.5, 29.0], "elements": "Si Si Si O Si O Si O O O O Si Si Si Si O O Si O Si Si O O Si O Si O O Si O O Si O Si O Si Si O Si Si Si O O O O O O O O Si O O O O Si O O O O O O O O O O O O O O O O O O Hf Hf O O O O O O O O O Hf O O O O O O O O Hf O O O Hf O Hf O O Hf O Hf Hf Hf O O O Hf O O Hf Hf O O Hf O O Hf Hf O O O Hf Hf O O Hf Hf O Hf O O O O Hf Hf O O Hf O O Ge O O Ge O O O Th O O O O O O Ge O Ge Ge O O O Ge Th O", "tags": "101111000111011101011101101001101000010001110000010101001001000001010111211112112111222122212111221211221122222222112222112121111211212112121221111111111111111111111111", "positions_angstrom": [[3.088, 9.391, 12.962], [4.583, 10.281, 6.04], [4.539, 6.234, 10.385], [1.427, 1.63, 16.407], [8.536, 0.834, 13.09], [9.952, 7.636, 13.059], [7.96, 3.932, 8.426], [3.571, 0.845, 5.282], [2.392, 4.998, 7.544], [2.812, 5.244, 12.958], [5.783, 6.867, 9.568], [8.862, 8.384, 12.091], [2.43, 1.911, 5.799], [1.735, 10.182, 10.375], [4.351, 3.136, 10.315], [2.973, 0.386, 9.592], [4.439, 0.126, 7.643], [1.583, 4.352, 13.541], [9.932, 1.533, 7.298], [9.885, 6.288, 13.967], [9.118, 2.566, 10.639], [4.563, 9.929, 12.635], [4.771, 2.489, 8.82], [1.424, 2.55, 11.165], [4.84, 4.647, 10.488], [3.667, 1.329, 8.444], [3.163, 6.432, 9.599], [2.744, 3.464, 5.371], [8.448, 7.494, 6.597], [8.93, 9.989, 12.246], [2.564, 10.483, 14.083], [3.612, 7.319, 6.327], [6.63, 7.96, 15.604], [7.721, 10.218, 5.858], [0.664, 5.128, 5.678], [2.115, 6.365, 8.375], [6.062, 6.389, 8.065], [3.063, 7.988, 13.804], [2.249, 4.91, 5.919], [8.604, 1.15, 8.152], [9.87, 1.815, 5.694], [2.705, 3.047, 10.304], [0.094, 3.241, 10.582], [0.702, 9.294, 9.457], [9.361, 3.34, 5.357], [0.924, 1.578, 5.23], [7.606, 2.42, 7.967], [9.434, 7.773, 7.874], [8.337, 8.736, 5.556], [10.258, 7.939, 9.272], [4.711, 6.505, 7.205], [4.899, 2.292, 11.562], [7.852, 10.403, 7.471], [8.75, 2.136, 12.139], [9.651, 4.77, 6.1], [9.295, 4.494, 7.673], [0.713, 6.621, 9.159], [6.132, 10.405, 5.513], [3.072, 6.178, 5.271], [9.224, 7.948, 10.552], [4.128, 8.732, 5.741], [7.008, 7.414, 7.29], [8.808, 6.131, 5.766], [6.715, 4.896, 8.055], [2.352, 7.602, 7.336], [5.08, 10.26, 18.482], [8.712, 0.802, 5.115], [1.071, 0.971, 11.11], [2.51, 1.845, 7.426], [8.985, 1.191, 9.724], [0.126, 6.485, 15.399], [8.19, 3.763, 10.03], [8.695, 1.686, 23.812], [6.064, 8.8, 17.378], [8.717, 0.474, 16.244], [4.056, 8.919, 16.402], [4.6, 3.884, 17.23], [8.665, 3.437, 21.857], [2.325, 0.208, 18.182], [2.0, 1.946, 20.164], [1.01, 8.672, 23.885], [9.805, 8.733, 20.29], [7.723, 8.93, 18.706], [2.248, 6.35, 17.922], [4.819, 5.174, 22.342], [8.698, 8.679, 23.821], [8.662, 10.426, 21.865], [8.323, 5.929, 14.248], [5.939, 3.428, 22.045], [3.449, 1.679, 23.824], [8.668, 6.936, 21.856], [4.468, 1.996, 19.971], [0.695, 6.931, 22.056], [2.931, 3.051, 16.265], [9.634, 5.24, 20.08], [9.938, 1.618, 20.228], [3.451, 8.67, 23.812], [7.409, 6.928, 23.438], [4.518, 3.54, 14.699], [10.075, 5.183, 22.343], [4.049, 1.309, 16.045], [1.936, 5.05, 20.204], [7.404, 3.432, 23.438], [3.416, 6.908, 21.864], [5.751, 5.288, 18.421], [0.897, 1.691, 18.501], [10.075, 8.678, 22.354], [3.41, 10.431, 21.867], [3.41, 3.419, 21.858], [3.449, 5.166, 23.818], [10.076, 1.68, 22.35], [1.008, 1.68, 23.88], [1.006, 5.18, 23.876], [7.406, 10.43, 23.446], [3.236, 7.036, 19.793], [10.146, 3.418, 18.331], [0.687, 3.43, 22.059], [2.16, 10.426, 23.455], [6.26, 8.676, 23.869], [0.688, 10.427, 22.072], [8.636, 3.19, 19.71], [0.759, 5.099, 18.647], [6.254, 5.179, 23.867], [6.457, 5.42, 16.492], [8.696, 5.187, 23.808], [8.744, 7.149, 19.649], [3.476, 10.251, 19.756], [2.183, 8.624, 19.725], [7.448, 1.423, 19.665], [2.158, 6.922, 23.448], [2.56, 10.405, 16.132], [4.514, 7.012, 11.778], [4.818, 1.68, 22.347], [6.784, 10.441, 16.519], [6.256, 1.685, 23.871], [1.657, 8.419, 16.463], [4.603, 8.553, 20.317], [4.827, 8.674, 22.345], [8.762, 10.4, 19.686], [5.934, 10.429, 22.061], [5.56, 5.998, 13.936], [2.159, 3.426, 23.446], [5.941, 6.924, 22.047], [4.414, 4.929, 20.015], [3.886, 6.538, 13.333], [6.924, 3.812, 18.98], [7.938, 2.145, 16.993], [3.212, 7.354, 16.74], [9.838, 0.39, 18.012], [1.748, 4.073, 15.107], [4.582, 7.119, 18.046], [4.916, 1.385, 13.53], [1.674, 2.949, 12.722], [2.235, 3.477, 18.191], [3.675, 6.111, 15.536], [9.389, 0.927, 14.452], [6.984, 0.866, 13.565], [0.163, 5.076, 13.242], [3.133, 3.379, 20.02], [2.215, 9.231, 11.604], [10.484, 7.782, 16.555], [7.023, 7.098, 14.176], [7.378, 7.924, 12.66], [9.398, 9.002, 16.121], [10.072, 6.839, 18.044], [5.126, 4.957, 15.52], [5.974, 1.807, 17.886], [6.961, 6.56, 19.243]]}, "structure_after_r2SCAN": {"cell_angstrom": [10.5, 10.5, 29.0], "elements": "Si Si Si O Si O Si O O O O Si Si Si Si O O Si O Si Si O O Si O Si O O Si O O Si O Si O Si Si O Si Si Si O O O O O O O O Si O O O O Si O O O O O O O O O O O O O O O O O O Hf Hf O O O O O O O O O Hf O O O O O O O O Hf O O O Hf O Hf O O Hf O Hf Hf Hf O O O Hf O O Hf Hf O O Hf O O Hf Hf O O O Hf Hf O O Hf Hf O Hf O O O O Hf Hf O O Hf O O Ge O O Ge O O O Th O O O O O O Ge O Ge Ge O O O Ge Th O", "tags": "101111000111011101011101101001101000010001110000010101001001000001010111211112112111222122212111221211221122222222112222112121111211212112121221111111111111111111111111", "positions_angstrom": [[3.201, 9.273, 12.892], [4.583, 10.281, 6.04], [4.545, 6.211, 10.373], [1.658, 1.487, 16.331], [8.692, 0.771, 13.07], [10.064, 7.543, 13.002], [7.96, 3.932, 8.426], [3.571, 0.845, 5.282], [2.392, 4.998, 7.544], [2.94, 5.116, 12.944], [5.782, 6.865, 9.565], [8.96, 8.319, 12.071], [2.43, 1.911, 5.799], [1.768, 10.129, 10.36], [4.375, 3.112, 10.317], [2.988, 0.366, 9.585], [4.439, 0.126, 7.643], [1.704, 4.241, 13.531], [9.932, 1.533, 7.298], [10.025, 6.186, 13.893], [9.152, 2.545, 10.625], [4.681, 9.795, 12.553], [4.771, 2.489, 8.82], [1.46, 2.476, 11.172], [4.849, 4.628, 10.48], [3.667, 1.329, 8.444], [3.16, 6.43, 9.608], [2.744, 3.464, 5.371], [8.448, 7.494, 6.597], [9.057, 9.92, 12.233], [2.725, 10.391, 14.016], [3.612, 7.319, 6.327], [6.806, 7.82, 15.563], [7.721, 10.218, 5.858], [0.664, 5.128, 5.678], [2.115, 6.365, 8.375], [6.062, 6.389, 8.065], [3.145, 7.89, 13.775], [2.249, 4.91, 5.919], [8.604, 1.15, 8.152], [9.87, 1.815, 5.694], [2.734, 2.994, 10.319], [0.14, 3.188, 10.592], [0.731, 9.256, 9.442], [9.361, 3.34, 5.357], [0.924, 1.578, 5.23], [7.606, 2.42, 7.967], [9.434, 7.773, 7.874], [8.337, 8.736, 5.556], [10.278, 7.913, 9.251], [4.711, 6.505, 7.205], [4.968, 2.247, 11.533], [7.852, 10.403, 7.471], [8.801, 2.09, 12.126], [9.651, 4.77, 6.1], [9.295, 4.494, 7.673], [0.707, 6.583, 9.144], [6.132, 10.405, 5.513], [3.072, 6.178, 5.271], [9.257, 7.898, 10.528], [4.128, 8.732, 5.741], [7.008, 7.414, 7.29], [8.808, 6.131, 5.766], [6.715, 4.896, 8.055], [2.352, 7.602, 7.336], [5.333, 10.126, 18.416], [8.712, 0.802, 5.115], [1.098, 0.899, 11.12], [2.51, 1.845, 7.426], [8.998, 1.175, 9.717], [0.31, 6.379, 15.301], [8.225, 3.75, 10.029], [8.994, 1.53, 23.718], [6.317, 8.661, 17.338], [8.967, 0.372, 16.158], [4.281, 8.795, 16.356], [4.828, 3.749, 17.14], [8.964, 3.28, 21.764], [2.582, 0.066, 18.107], [2.278, 1.8, 20.094], [1.309, 8.516, 23.792], [10.095, 8.578, 20.2], [7.989, 8.771, 18.665], [2.502, 6.215, 17.862], [5.118, 5.018, 22.248], [8.997, 8.522, 23.728], [8.961, 10.269, 21.772], [8.474, 5.811, 14.194], [6.238, 3.271, 21.952], [3.748, 1.522, 23.73], [8.967, 6.78, 21.763], [4.757, 1.869, 19.863], [0.994, 6.774, 21.963], [3.148, 2.911, 16.17], [9.926, 5.086, 19.999], [10.226, 1.464, 20.139], [3.75, 8.513, 23.718], [7.708, 6.771, 23.345], [4.682, 3.413, 14.61], [10.374, 5.026, 22.25], [4.277, 1.16, 15.942], [2.213, 4.879, 20.116], [7.702, 3.276, 23.344], [3.715, 6.751, 21.77], [6.03, 5.141, 18.309], [1.164, 1.538, 18.433], [10.374, 8.521, 22.261], [3.708, 10.275, 21.774], [3.709, 3.262, 21.765], [3.748, 5.009, 23.724], [10.374, 1.523, 22.257], [1.307, 1.524, 23.787], [1.304, 5.024, 23.782], [7.705, 10.273, 23.352], [3.521, 6.883, 19.706], [10.421, 3.267, 18.244], [0.986, 3.273, 21.966], [2.459, 10.269, 23.362], [6.558, 8.519, 23.776], [0.987, 10.271, 21.978], [8.903, 3.026, 19.599], [1.02, 4.945, 18.562], [6.553, 5.022, 23.774], [6.687, 5.252, 16.369], [8.994, 5.03, 23.715], [9.022, 6.994, 19.566], [3.741, 10.092, 19.664], [2.467, 8.475, 19.636], [7.728, 1.263, 19.564], [2.457, 6.765, 23.355], [2.776, 10.261, 16.048], [4.558, 6.953, 11.785], [5.117, 1.523, 22.254], [7.061, 10.304, 16.511], [6.555, 1.528, 23.777], [1.873, 8.283, 16.402], [4.894, 8.392, 20.222], [5.126, 8.517, 22.252], [9.041, 10.238, 19.592], [6.233, 10.272, 21.968], [5.716, 5.872, 13.856], [2.458, 3.269, 23.353], [6.24, 6.768, 21.954], [4.701, 4.79, 19.923], [3.986, 6.429, 13.341], [7.189, 3.67, 18.898], [8.213, 2.033, 16.938], [3.438, 7.234, 16.68], [10.102, 0.243, 17.924], [1.906, 3.97, 15.102], [4.842, 6.965, 17.957], [5.077, 1.238, 13.445], [1.755, 2.832, 12.732], [2.498, 3.318, 18.115], [3.874, 5.998, 15.452], [9.631, 0.873, 14.378], [7.169, 0.755, 13.639], [0.293, 4.96, 13.19], [3.409, 3.235, 19.927], [2.286, 9.158, 11.561], [10.696, 7.656, 16.469], [7.172, 6.971, 14.119], [7.486, 7.859, 12.644], [9.614, 8.887, 16.044], [10.317, 6.687, 17.951], [5.324, 4.824, 15.419], [6.226, 1.668, 17.794], [7.241, 6.413, 19.116]]}, "run_times": ["melt and quench of 2 cells with the learned potential PET-MAD, 64 runs (168 atoms): 2,076 to 5,942 s each on 4 vCPUs (AMD EPYC, Intel Xeon).", "r²SCAN relaxation, 127 runs (168 atoms): 163 to 1,431 s each on 16 vCPUs (AMD EPYC, Intel Xeon).", "HSE06 single point, 4 runs (168 atoms): 518 to 877 s each on 16 vCPUs (AMD EPYC, Intel Xeon)."]}